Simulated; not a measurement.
{"formula": "Mg13In16", "space_group": "I-43m", "property": "relaxed structure and formation energy", "method": {"name": "r²SCAN", "program": "dft", "known_error": "On alloys and other crystals with few anions or none in our tests, it missed measured formation enthalpies by 0.05 eV per atom and volumes by 1.5% on average. Its competing phases and elements may have used any of our builds. Put on one zero, their energies agreed within 0.13 meV per atom in nine of ten, but about one magnetic run in fifty ended in another state."}, "notes": ["A learned potential took the relaxation's first steps, and DFT finished it. No distortion of lower symmetry was looked for, except any that an order of spins or orbitals brings, so the crystal may be unstable against one.", "The hull is built from a list of measured and predicted phases of these elements, in the same method. Most of those were relaxed by a learned potential and then loosely by DFT, which in a few left the potential's cell as it was.", "The states at the Fermi level are averaged over about 0.1 eV.", "A label such as Mg1 counts that element's sites, in the structure's order.", "The formation energy is relative to hcp Mg and tetragonal In.", "Our list of phases has no other structure of this formula, so none was compared."], "values": {"formation_energy_eV_per_atom": -0.073, "energy_above_hull_meV_per_atom": 53, "cohesive_energy_eV_per_atom": 2.16, "band_gap_eV": 0.0, "states_at_fermi_level_per_eV_per_atom": 0.35, "unenhanced_sommerfeld_coefficient_mJ_per_K2_per_mol_of_atoms": 0.82, "density_g_per_cm3": 5.19, "volume_Å3_per_atom": 23.76, "magnetic_order": "none", "dimensions_of_bonding": 3, "is_polar": false, "nearest_neighbours_Å": {"Mg–In": 2.98}, "neighbours": {"Mg1": "16 In (4 at 3.24 and 12 at 3.57 Å)", "Mg2": "6 In at 2.98 to 3.20 Å and 6 Mg (2 at 3.32 and 4 at 3.39 Å)", "In1": "4 Mg (3 at 3.15 and 1 at 3.24 Å) and 6 In at 3.34 Å", "In2": "6 Mg at 2.98 to 3.57 Å and 5 In (1 at 3.01, 2 at 3.08 and 2 at 3.34 Å)"}, "lowest_mixture_of_other_formulas": [{"formula": "Mg3In4", "space_group": "Cmmm", "share_of_atoms": 0.724, "formation_energy_eV_per_atom": -0.123, "structure_is_by_analogy": true}, {"formula": "MgIn", "space_group": "P4/mmm", "share_of_atoms": 0.276, "formation_energy_eV_per_atom": -0.136, "structure_is_from": "the Materials Project"}], "energy_above_that_mixture_meV_per_atom": 53}, "structure": {"cell": {"a": 11.129}, "sites": [["Mg", "2a", 0, 0, 0], ["Mg", "24g", 0.1402, 0.1402, 0.4487], ["In", "8c", 0.168, 0.168, 0.168], ["In", "24g", 0.0955, 0.0955, 0.709]], "relaxed_in": "r²SCAN", "before_relaxation": {"source": "a guess, made by putting other elements into another crystal's structure, and relaxing or resizing it with learned potentials", "space_group": "I-43m", "cell": {"a": 11.088}, "sites": [["Mg", "2a", 0, 0, 0], ["Mg", "24g", 0.1395, 0.1395, 0.4493], ["In", "8c", 0.1693, 0.1693, 0.1693], ["In", "24g", 0.0955, 0.0955, 0.7098]]}}, "notes_on_the_results": {"notes": ["The relaxed crystal is itself among the listed phases, one built by analogy with a form of Mg₁₃Al₁₆.", "No moments survive from a start with parallel spins."]}, "run_times": {"relaxation_and_ground_state": ["The learned potential PET-MAD, first guess at the structure, which DFT may not use (29 atoms): 17 s on 4 vCPUs (Intel Xeon).", "r²SCAN single point, 2 runs (29 atoms): 28 s (4×4×4 k-mesh, light settings) and 68 s (3×3×3 k-mesh, spin-polarised) on 4 vCPUs (Intel Xeon).", "r²SCAN single point, 2 runs (29 atoms): 8 s (4×4×4 k-mesh, spin-polarised, light settings) and 18 s (5×5×5 k-mesh) on 16 vCPUs.", "r²SCAN relaxation (29 atoms, 4×4×4 k-mesh, 4 steps): 15 s on 16 vCPUs (Intel Xeon).", "r²SCAN single point with band energies (29 atoms, 4×4×4 k-mesh, bands at 32 k-points): 19 s on 16 vCPUs (Intel Xeon).", "Together these used 24 vCPU-minutes."]}}